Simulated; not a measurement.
{"formula": "ScAu2Si", "space_group": "Cmcm", "property": "Bader charges", "method": {"name": "r²SCAN, with Bader's analysis of the density", "program": "our DFT code", "known_error": "In our tests on over 100 crystals, our DFT code's and VASP's mean charges of an element differed by 0.01 e in the median, and by about 0.3 e at most, in perchlorates, where our DFT code's match a calculation with all the electrons."}, "notes": ["A Bader charge is not an oxidation state: in a salt it's usually smaller, and in an alloy it also counts how the atoms share the space.", "Our own script averages the atoms' charges, and gives any maximum of the density on a bond between two like atoms of a non-metal or metalloid to those atoms.", "Electrons between the atoms, as in an electride, count as an atom's unless the density has a maximum there.", "The values leave out spin–orbit coupling."], "structure": {"cell": {"a": 4.01, "b": 10.02, "c": 6.975}, "sites": [["Sc", "4c", 0, 0.0644, 0.25], ["Au", "8f", 0, 0.3654, 0.047], ["Si", "4c", 0, 0.7798, 0.25]], "relaxed_in": "r²SCAN", "starting_structure": "a calculated one from the Alexandria database"}, "values": {"mean_charges_e": {"Sc": 1.68, "Au": -0.96, "Si": 0.24}, "mean_basin_volumes_Å3": {"Sc": 11.2, "Au": 22.4, "Si": 14.1}}, "ground_state": {"method": "r²SCAN", "program": "our DFT code", "energy_above_hull_meV_per_atom": 56, "magnetic_order": "none"}, "run_times": {"this_property": ["Our DFT code, r²SCAN single point with Bader charges (8 atoms, 600 k-points): 30 s on 4 vCPUs (AMD EPYC)."]}}